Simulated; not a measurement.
{"formula": "Sr2GeO4", "space_group": "Pna2_1", "property": "point defect", "of": {"defect": "La on Sr's site", "site": ["Sr", "4a", 0.1286, 0.728, 0.7721]}, "method": {"name": "HSE06 supercell at one k-point, with the atoms held where r²SCAN left them after a search in PBEsol, and corrected for its size", "program": "VASP 6.6.1, with our DFT code for the band gap and the permittivities, and pydefect 0.10.1 for the correction", "known_error": "Twenty donors' levels were 0.13 eV from measured ones on average, but the eight deeper than 0.1 eV were 0.3 off and the worst 1.2."}, "notes": ["This La has its usual valence at a charge of +1, so at −1 the last electrons may be trapped on the host's atoms beside it. Only the nearest neighbours are listed, so longer bonds may be left out.", "The remaining notes are on the crystal's structure and ground state.", "The gap in r²SCAN is typically 20 to 30% too narrow, by our tests."], "caution": "Some of these results are doubtful; see the notes after them.", "values": {"host_band_gap_eV": 5.47, "stable_charges": null, "transition_levels": [{"charges": "+1/-1", "above_valence_band_eV": null, "below_conduction_band_eV": null}]}, "structure": {"cell": {"a": 14.306, "b": 5.877, "c": 9.936}, "sites": [["Sr", "4a", 0.0442, 0.2237, 0], ["Sr", "4a", 0.1209, 0.203, 0.3672], ["Sr", "4a", 0.1286, 0.728, 0.7721], ["Sr", "4a", 0.2035, 0.7088, 0.142], ["Ge", "4a", 0.0207, 0.2723, 0.6536], ["Ge", "4a", 0.2355, 0.7188, 0.486], ["O", "4a", 0.005, 0.0458, 0.7651], ["O", "4a", 0.0301, 0.4782, 0.2221], ["O", "4a", 0.0433, 0.7865, 0.0051], ["O", "4a", 0.1232, 0.82, 0.5186], ["O", "4a", 0.1364, 0.3313, 0.6134], ["O", "4a", 0.2025, 0.1444, 0.135], ["O", "4a", 0.2038, 0.4652, 0.9305], ["O", "4a", 0.2478, 0.5074, 0.3624]], "relaxed_in": "r²SCAN", "starting_structure": "a calculated one from the Materials Project"}, "ground_state": {"method": "r²SCAN", "program": "our DFT code", "energy_above_hull_meV_per_atom": 0, "magnetic_order": "none"}, "notes_on_the_results": {"notes": ["Charges from +1 to −1 were calculated, in a supercell of 112 atoms whose images lie 11.5 Å apart. There, at one mean-value k-point, away from Γ, VASP relaxed eleven defect structures with PBEsol, and then, with r²SCAN, the best at each charge that the defect held. A relaxation stops, often at its first step in the second functional, once it is predicted to gain under 4 meV more in the first or 8 meV in the second, and that gain is counted. One that runs out of steps may have up to 50 meV left. The size correction (after Kumagai and Oba) uses a static permittivity of 12.1 to 13.5 by axis. Of three sites it is on the one that is lowest at a charge of +1, by 0.03 and 0.29 eV in PBEsol. Its other charges were started only there, and on another site its levels may differ. Of the four sites that Sr has, only three were calculated.", "VASP then ran HSE06 on three of the defect's structures and on the perfect cell, with the atoms held. Those are the states that were stable in r²SCAN or might become so, and the hybrid hasn't tested any other charge. The valence-band top is the perfect cell's highest level, moved by r²SCAN's step from its k-point to the true top, and the gap of 5.5 eV is HSE06's by our DFT code.", "As the Fermi level rises through the gap, the defect's charge seems to go from +1 to −1. (+1/−1) isn't settled: at a charge of 0, the study in r²SCAN, with self-interaction taken out, traps its electron, and the hybrid binds it less than that study does, and by under 0.6 eV if at all, on a structure from that study. Whatever that state's energy, the charges +1 and −1 cross 4.68 eV above the valence-band top and 0.79 eV below the conduction-band bottom, so the donor level is at least that deep. The charge of −1 may not be stable at all, since the state at a charge of 0 may lie lower.", "Counting from the valence-band top, the study from r²SCAN's energies, in the same gap, has (+1/0) at 4.46 eV; (0/−1) unsettled at 4.68 eV. That study's energy at a charge of 0 isn't plain r²SCAN's, whose self-interaction tends to spread a carrier. The trapped electron's energy is taken from its orbital, as calculated in the same structure without that carrier. Not all of that study's levels are settled.", "At a charge of +1, it has 8 O at 2.38 to 2.74 Å, where Sr had 8 O at 2.45 to 2.82 Å. At a charge of −1, it has 8 O at 2.35 to 2.66 Å, where Sr had 8 O at 2.45 to 2.82 Å, and one O atom has moved 1.3 Å off its site.", "With self-interaction taken out, the study in r²SCAN traps an electron 1.01 eV from the conduction-band bottom, at a charge of 0. Methods can differ by half an eV or more on such a carrier, even on one structure.", "Where La has a partly filled d or f shell, its levels are less sure, since its structures and spins are r²SCAN's, and a hybrid too can misplace such a shell. At a charge of −1 the extra electrons spread widely from each of the search's usual starting structures that settled in PBEsol, whose conduction band lies too low. So four distorted starting structures were relaxed again at a k-point where that band lies 0.64 eV higher. The lowest structure that kept those electrons localised was relaxed in r²SCAN at the usual k-point, and kept them there too.", "These further numbers aren't settled. A state at a charge of 0 isn't counted, since a carrier is bound less than in r²SCAN with its self-interaction taken out. If it is counted, then by HSE06's own states, at +1, 0 and −1, the metastable (+1/0) lies 0.22 eV below the conduction-band bottom.", "HSE06 often makes so wide a gap too narrow, by a few tenths of an eV or, in the widest, by over 2 eV, so levels may lie further from one edge or both than is given, and one just inside the true gap may be missed."]}, "run_times": {"this_property": ["Our DFT code, r²SCAN single point (56 atoms, 12 k-points): 36 s on 4 vCPUs (AMD EPYC).", "Our DFT code, HSE06 single point (56 atoms, 8 k-points): 2.8 min on 32 vCPUs (AMD EPYC).", "Our DFT code, r²SCAN single point with band energies (56 atoms, 30 k-points, bands at 4 k-points): 22 s on 16 vCPUs (AMD EPYC).", "Our DFT code, r²SCAN DFPT Γ-point phonons, permittivity and Born charges with their ground state (56 atoms, 12 k-points, further k-points of its own for the field's response): 6.8 min on 16 vCPUs (AMD EPYC).", "pydefect, finite-size charge corrections, 20 runs: 2 to 3 s each on 4 vCPUs, summing to 46 s.", "Its runs, timed or not, include those on the perfect crystal, and the semilocal search for the defect's structures."]}}